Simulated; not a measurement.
{"formula": "YMnZn11", "space_group": "C2/m", "property": "orbital make-up of the electronic states", "method": {"name": "r²SCAN, with Löwdin's projections of the states", "program": "our DFT code", "known_error": "In our tests on 61 crystals, our DFT code and VASP agreed within 0.05 eV on a centre and 1 point on a share nine times in ten, but another choice of orbitals often changes a share by 10 to 60% of itself, and typically moves a centre by 0.1 eV, or by 0.3 for an early metal's d and 0.7 for a metal's p."}, "notes": ["Our DFT code projects the states on free atoms' orbitals, made orthogonal by Löwdin's method, and our own script averages over energy, so counts and shares are approximate.", "A shell's centre is the mean energy of the middle 80% of its filled states, over all its element's atoms, and its marks are the means around their 10% and 90% points. Its count includes its share of the bonds, so a formally empty shell has one too.", "In our tests against measurement (in arXiv:1505.05245 and arXiv:2007.11150), r²SCAN put the d states of Zn and Cd 1.6 to 3.2 eV too high.", "Energies are from the Fermi level, and states are counted down to −12 eV, or −17 for Y 4d and Zn 3d. A shell may have gaps between its marks, so its centre is a mean and needn't be a level. Weight in a distant band can pull a mark far out, and the centre too.", "Densities of states are of both spins, and are converged to about 5%, except beside narrow peaks and in dips. Those at the Fermi level are averaged over about 0.1 eV, so beside a steep edge they take in its tail.", "The d shell of Y is wide enough to take in part of the neighbours' states, so its weight in the filled states and at the Fermi level can be too high.", "The remaining notes are on the crystal's structure and ground state.", "r²SCAN can give a metal moments that are too large, or that the real one lacks, and can choose the wrong order."], "caution": "Some of these results are doubtful; see the notes after them.", "structure": {"cell": {"a": 5.12, "b": 12.44, "c": 6.714, "beta": 112.01}, "sites": [["Y", "2a", 0, 0, 0], ["Mn", "2c", 0, 0, 0.5], ["Zn", "2d", 0, 0.5, 0.5], ["Zn", "4e", 0.25, 0.25, 0], ["Zn", "8j", 0.1102, 0.39, 0.2184], ["Zn", "8j", 0.1654, 0.176, 0.3541]], "relaxed_in": "r²SCAN", "starting_structure": "a calculated one from the Alexandria database"}, "values": {"filled_shells": {"Y 4d": {"electrons_per_atom": 3.0, "centre_eV": -2.16, "lower_mark_eV": -6.7, "upper_mark_eV": -0.4}, "Mn 3d": {"electrons_per_atom": 5.8, "centre_eV": -3.1, "lower_mark_eV": -4.8, "upper_mark_eV": -1.1}, "Zn 3d": {"electrons_per_atom": 10.0, "centre_eV": -7.74, "lower_mark_eV": -8.4, "upper_mark_eV": -7.2}}, "states_at_the_fermi_level_per_eV_per_atom": 0.22, "mean_states_per_eV_per_atom_in_ranges_from_the_fermi_level": {"−1.5 to 0 eV": 0.35, "−0.3 to 0 eV": 0.24, "0 to 0.3 eV": 0.24, "0 to 1.5 eV": 0.35}, "shares_at_the_fermi_level_percent": {"Y 4d": 19, "Mn 3d": 18, "Zn 3d": 2, "the rest": 62}, "states_at_the_fermi_level_per_eV_per_atom_of_its_element": {"Y 4d": 0.52, "Mn 3d": 0.5, "Zn 3d": 0.006}}, "ground_state": {"method": "r²SCAN", "program": "our DFT code", "energy_above_hull_meV_per_atom": 28, "magnetic_order": "antiferromagnetic"}, "notes_on_the_results": {"notes": ["Within 1.5 eV of the Fermi level the density of states, per eV and atom and averaged over about 0.1 eV, is highest (0.45) at +1.10 eV. Within 1.5 eV of the Fermi level it is lowest (0.22) at the Fermi level.", "The rest of the states lies in shells that aren't named, such as most elements' outer s, or in no orbital, as between the atoms. At the Fermi level it is so large that the named shells are a poor description. Most metals' empty p shells aren't projected on, so their neighbours' counts and shares take in part of that weight."]}, "run_times": {"this_property": ["Our DFT code, r²SCAN single point with density of states (26 atoms, 144 k-points, 968-point k-mesh for the density of states, spin-polarised): 5.3 min on 16 vCPUs (AMD EPYC)."]}}